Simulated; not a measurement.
{"formula": "C5H4CuNS", "space_group": "C2/c", "property": "spin–orbit splittings at the band edges", "method": {"name": "r²SCAN with spin–orbit coupling", "program": "dft", "known_error": "In our tests on 11 semiconductors with no atom heavier than tellurium, r²SCAN's split-off energies were typically 5% under the measured ones (in Carrier and Wei, arXiv:cond-mat/0403409), while its gaps are usually too narrow, and its spin splittings have had only one test against measurement (Sakano et al., arXiv:1205.3005)."}, "notes": ["The bands, and so the gap, were made self-consistent with spin–orbit coupling, with no atom moved.", "The crystal has an inversion, which with time reversal keeps every level twofold, so no band's spins are split.", "Coordinates of k are in the reciprocal axes of the conventional cell.", "The remaining notes are on the crystal's structure and ground state.", "r²SCAN+rVV10 puts Cu's and Ag's filled d levels too high, so such a compound's gap is typically 0.6 to 1.1 eV too narrow, and can close."], "caution": "The crystal's structure or ground state is in some doubt; see the notes after the results.", "structure": {"cell": {"a": 18.068, "b": 10.522, "c": 11.233, "beta": 129.39}, "sites": [["N", "4e", 0, 0.0908, 0.25], ["N", "8f", 0.1635, 0.3229, 0.6824], ["H", "8f", 0.0501, 0.1554, 0.982], ["H", "8f", 0.0509, 0.0792, 0.4744], ["H", "8f", 0.174, 0.3874, 0.051], ["H", "8f", 0.1659, 0.4133, 0.5214], ["H", "8f", 0.1809, 0.1801, 0.3876], ["H", "8f", 0.1761, 0.2223, 0.8521], ["Cu", "4e", 0, 0.2776, 0.25], ["Cu", "8f", 0.0434, 0.4138, 0.6106], ["C", "4e", 0, 0.8222, 0.25], ["C", "8f", 0.0277, 0.0237, 0.3745], ["C", "8f", 0.0277, 0.1072, 0.8788], ["C", "8f", 0.1654, 0.2968, 0.2146], ["C", "8f", 0.2079, 0.323, 0.1475], ["C", "8f", 0.2109, 0.2063, 0.3328], ["C", "8f", 0.2043, 0.3478, 0.618], ["C", "8f", 0.209, 0.2392, 0.7996], ["S", "4e", 0, 0.657, 0.25], ["S", "8f", 0.0603, 0.372, 0.1549]], "relaxed_in": "r²SCAN+rVV10", "starting_structure": "a measured one from the Crystallography Open Database"}, "values": {"r²SCAN_gap_without_the_coupling_eV": 1.8, "r²SCAN_gap_with_the_coupling_eV": 1.79, "valence_top_at": "Γ", "conduction_bottom_at": "near k = (0.15, 0.56, 0.08)", "valence_spin_splitting_meV": 0, "valence_spin_splitting_coefficient_α_eV_Å": 0, "conduction_spin_splitting_meV": 0, "conduction_spin_splitting_coefficient_α_eV_Å": 0}, "ground_state": {"method": "r²SCAN+rVV10", "program": "dft", "energy_above_hull_meV_per_atom": 215, "magnetic_order": "none"}, "notes_on_the_results": {"notes": ["Without the coupling, neither edge is a threefold level that lies clear of the other bands, so no split-off energy is given.", "The remaining notes are on the crystal's structure and ground state.", "Its volume ends 5% smaller than in the measured structure from which it began."]}, "run_times": {"this_property": ["r²SCAN single point, 2 runs (72 atoms): 10 s (16 k-points) and 21 s (48 k-points) on 16 vCPUs (AMD EPYC).", "r²SCAN single point with band energies, 2 runs (72 atoms, 16 k-points): 20 s (bands at 20 k-points) and 21 s (bands at 25 k-points) on 16 vCPUs (AMD EPYC).", "r²SCAN+SOC single point with band energies (72 atoms, 16 k-points, with a search for the band edges over many further k-points): 66 s on 16 vCPUs (AMD EPYC).", "Together these used 37 vCPU-minutes."]}}